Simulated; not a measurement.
{"material": "amorphous B₆₀Si₄₀ oxide", "family": "silicate glasses and oxynitrides", "design": {"base": "B", "second": "Si", "second_percent": 40, "third": null, "third_percent": 0, "fourth": null, "fourth_percent": 0, "nitrogen": 0}, "nominal_atomic_percent": {"B": 22.22, "O": 62.96, "Si": 14.81}, "method": "One cell of this glass, which learned potentials quenched from the melt and DFT then relaxed. One cell's values scatter about the glass's. Springs kept the hot anions from pairing. So fast a quench leaves more disorder than a real glass has, and the composition may really crystallise or unmix. VASP then calculated the cells in r²SCAN+rVV10 at one k-point, without spin. A cell counts as relaxed if no force is over 0.15 eV/Å. A learned potential proposes how the ions follow a strain or a field, and directions in which it slides are pinned. That can leave one cell's modulus a fifth too high. The moduli are Voigt's averages, an upper bound. Neighbours are counted within 1.32 times the cation's usual distance to its three nearest anions, and their means are over the cations. The mean bond length averages each kind of bond's median. The formation energy is from the elements' crystals and molecules, whose runs had their own cutoff and k-meshes, with no correction. The electrons' responses are plain r²SCAN's. The spectrum is of independent electrons on a finer mesh, with the empty bands raised by HSE06's shift. Tauc's line is fitted where α is 30,000 to 200,000 per cm, and no gap is given where it ends well below the cells' lowest transitions. The index is at 633 nm, from ε∞ in a finite field, with that spectrum's dispersion.", "check_against_measurements": {"summary": "Against measurements on dense films and bulk glasses of oxides and oxynitrides, this method's mean error, and its root-mean-square error in a change, were: density 1% low and 5% (45 cases); Young's modulus 18% low and 21% (29 cases); index 1% high and 3% (34 cases); dielectric constant κ 3% low and 37% (76 cases); Tauc gap 13% low and 23% (31 cases, and 1 with no value). Over amorphous materials of all sorts, they were 1% high and 2% for 50 bond lengths, and 1% high and 13% for 53 coordination numbers. No formation energy or thermal conductivity was compared.", "properties": {"density": {"bar": "met", "least_change_taken_as_resolved": "12%"}, "Young's modulus": {"bar": "missed, with an error in a change of 21% (23% among films), against a bar of 11% and 64% for predicting no change", "least_change_taken_as_resolved": "26%"}, "refractive index": {"bar": "missed, with an error in a change of 4.1% among films, against a bar of 3.5% and 19% for predicting no change", "least_change_taken_as_resolved": "7%"}, "dielectric constant κ": {"bar": "missed, with an error in a change of 37% (45% among films), against a bar of 15% and 90% for predicting no change", "least_change_taken_as_resolved": "57%"}, "Tauc gap": {"bar": "missed, with an error in a change of 23%, against a bar of 9% and 39% for predicting no change", "least_change_taken_as_resolved": "26%"}, "mean bond length": {"bar": "missed, with an error in a change of 2.7% among films, against a bar of 2% and 22% for predicting no change", "least_change_taken_as_resolved": "4%"}, "mean coordination number": {"bar": "missed, with an error in a change of 13% (15% among films), against a bar of 10% and 69% for predicting no change", "least_change_taken_as_resolved": "17%"}}}, "atoms_in_the_cell": {"B": 22, "O": 63, "Si": 15}, "density_g_per_cm3": 2.066, "youngs_modulus_gpa": 31.381, "mean_coordination": 3.378, "mean_bond_length_angstrom": 1.484, "formation_energy_ev_per_atom": -2.718, "static_dielectric_constant": 3.851, "refractive_index": 1.479, "tauc_gap_ev": 7.86, "bulk_modulus_gpa": 26.799, "shear_modulus_gpa": 12.025, "electronic_dielectric_constant": 2.163, "hse06_gap_between_levels_at_gamma_ev": 7.586, "failures": [], "structure_from_the_learned_potential": {"cubic_cell_side_angstrom": 10.936, "positions_angstrom": {"B": [[5.945, 9.035, 8.143], [0.598, 0.824, 10.186], [10.718, 4.064, 3.151], [3.694, 5.059, 2.939], [5.683, 9.788, 5.802], [9.92, 9.476, 8.092], [6.992, 2.518, 4.501], [4.77, 2.757, 0.181], [2.83, 4.866, 5.225], [3.18, 10.233, 6.081], [2.484, 0.68, 4.171], [10.238, 10.818, 3.191], [4.075, 4.544, 7.246], [3.434, 10.826, 8.323], [6.328, 9.414, 3.448], [10.356, 6.575, 2.598], [5.687, 6.274, 1.866], [5.943, 1.982, 2.402], [6.581, 5.492, 10.819], [5.47, 6.749, 7.487], [1.024, 6.63, 5.697], [1.784, 6.984, 10.024]], "O": [[1.786, 1.831, 4.067], [9.199, 6.224, 8.365], [7.462, 9.232, 2.708], [9.244, 1.912, 7.941], [10.276, 0.918, 4.069], [6.061, 2.706, 3.594], [7.933, 8.281, 0.287], [5.559, 6.162, 0.496], [0.222, 3.29, 2.12], [7.776, 2.88, 9.772], [0.128, 9.728, 3.33], [7.287, 4.616, 0.678], [3.043, 4.218, 6.421], [5.107, 9.252, 2.863], [1.151, 10.7, 10.837], [1.976, 5.911, 5.029], [6.873, 5.684, 9.516], [3.309, 0.271, 3.16], [0.663, 7.147, 2.646], [5.092, 2.509, 1.496], [1.922, 8.334, 10.044], [2.729, 6.2, 10.624], [4.361, 9.879, 5.5], [5.106, 7.95, 8.005], [6.517, 1.84, 7.836], [9.337, 7.4, 2.27], [4.637, 3.63, 8.078], [7.844, 4.151, 7.529], [2.57, 8.683, 3.471], [9.368, 10.896, 2.137], [3.219, 9.557, 1.098], [4.775, 5.865, 2.77], [2.775, 4.821, 1.972], [5.146, 1.948, 10.1], [3.441, 10.505, 9.636], [7.843, 2.372, 5.359], [4.023, 1.041, 7.871], [6.687, 0.838, 2.296], [10.776, 3.546, 4.412], [10.114, 10.501, 7.216], [4.075, 3.89, 10.82], [8.428, 2.314, 1.298], [2.266, 10.874, 5.318], [10.633, 8.357, 7.884], [3.567, 4.464, 4.164], [7.807, 10.923, 0.072], [0.66, 7.843, 5.156], [6.823, 6.821, 2.356], [10.129, 5.28, 2.931], [2.906, 9.978, 7.397], [0.453, 6.133, 6.824], [6.555, 9.681, 4.77], [4.484, 5.85, 7.244], [0.346, 1.823, 6.342], [9.808, 4.138, 0.016], [6.195, 9.832, 7.069], [1.501, 3.891, 10.819], [9.085, 9.582, 9.174], [0.653, 0.96, 8.822], [10.915, 1.763, 0.016], [0.704, 6.414, 9.405], [6.798, 6.532, 7.146], [6.477, 9.337, 9.35]], "Si": [[7.838, 9.533, 10.187], [8.111, 0.725, 1.471], [0.311, 2.021, 4.746], [10.552, 1.08, 7.56], [0.991, 8.391, 3.65], [3.565, 9.671, 2.669], [7.869, 2.667, 8.17], [7.725, 5.632, 8.131], [10.695, 6.779, 8.139], [5.06, 2.122, 8.476], [7.891, 7.926, 1.867], [2.788, 4.736, 0.359], [2.439, 9.731, 10.643], [8.338, 3.486, 0.189], [0.161, 3.284, 0.508]]}}, "structure_relaxed_by_dft": {"cubic_cell_side_angstrom": 11.025, "positions_angstrom": {"B": [[6.424, 9.073, 7.926], [0.612, 1.174, 10.258], [10.622, 4.258, 3.395], [3.975, 5.334, 3.013], [5.962, 9.868, 5.59], [10.272, 9.596, 8.388], [6.689, 2.529, 4.492], [4.492, 2.759, 0.191], [2.943, 5.15, 5.296], [3.572, 10.614, 6.065], [2.512, 0.939, 4.271], [10.049, 10.964, 3.489], [4.176, 4.664, 7.284], [3.589, 10.862, 8.381], [6.132, 9.238, 3.195], [10.391, 6.811, 2.781], [5.919, 6.008, 1.628], [5.667, 1.921, 2.356], [6.576, 5.038, 10.724], [5.834, 6.681, 7.431], [1.058, 6.802, 5.798], [1.817, 7.109, 10.139]], "O": [[1.644, 1.975, 4.145], [9.438, 5.914, 8.479], [7.04, 8.901, 2.239], [9.014, 1.326, 7.477], [10.183, 1.108, 4.173], [5.782, 2.634, 3.557], [8.287, 8.205, 0.047], [5.507, 5.615, 0.377], [10.896, 3.438, 2.345], [8.183, 2.141, 9.743], [10.95, 9.942, 3.653], [7.095, 3.933, 0.308], [3.105, 4.438, 6.468], [4.852, 9.413, 2.795], [1.151, 10.951, 10.369], [2.018, 6.129, 5.086], [7.043, 5.533, 9.566], [3.238, 0.508, 3.185], [0.593, 7.42, 2.833], [4.779, 2.464, 1.499], [1.819, 8.469, 10.226], [2.804, 6.365, 10.742], [4.747, 10.467, 5.393], [5.636, 7.955, 7.85], [6.388, 1.757, 7.919], [9.375, 7.608, 2.364], [4.651, 3.718, 8.14], [8.062, 3.828, 7.77], [2.414, 9.08, 3.589], [8.989, 10.811, 2.62], [2.897, 9.948, 1.125], [5.157, 5.987, 2.745], [3.034, 5.11, 2.071], [5.134, 2.118, 10.202], [3.571, 10.391, 9.658], [7.533, 2.464, 5.365], [3.858, 1.16, 8.105], [6.444, 0.801, 2.209], [10.734, 3.704, 4.642], [10.874, 10.521, 7.584], [3.555, 3.702, 10.909], [8.523, 2.001, 1.313], [2.575, 0.312, 5.496], [10.405, 8.289, 8.098], [3.82, 4.891, 4.292], [7.79, 10.744, 0.243], [0.673, 8.044, 5.345], [7.229, 6.381, 1.723], [10.194, 5.54, 3.21], [3.381, 10.047, 7.31], [0.496, 6.24, 6.894], [6.594, 9.363, 4.488], [4.725, 5.915, 7.25], [0.306, 1.881, 6.448], [9.726, 3.882, 0.002], [6.578, 9.84, 6.809], [1.163, 4.539, 0.365], [9.508, 9.999, 9.459], [0.14, 1.663, 9.069], [0.539, 1.946, 0.358], [0.814, 6.494, 9.446], [7.113, 6.232, 7.151], [6.979, 9.447, 9.109]], "Si": [[8.139, 9.582, 10.214], [7.952, 0.519, 1.622], [0.188, 2.157, 4.864], [10.605, 1.098, 7.648], [0.883, 8.656, 3.85], [3.37, 9.993, 2.663], [7.906, 2.266, 8.146], [7.959, 5.359, 8.222], [10.792, 6.747, 8.244], [4.987, 2.206, 8.582], [7.996, 7.786, 1.589], [2.71, 4.943, 0.498], [2.367, 9.924, 10.634], [8.382, 2.99, 0.048], [0.073, 3.449, 0.75]]}}, "run_times": ["melt and quench on the learned potential PET-MAD-S 1.6, 4 runs (100 atoms): 7,244 to 7,399 s each on 4 vCPUs (AMD EPYC).", "r²SCAN+rVV10 relaxation in VASP, 6 runs (97 to 100 atoms): 452 to 951 s each on 16 vCPUs (AMD EPYC, Intel Xeon).", "r²SCAN response to a field in VASP, 4 runs (97 to 100 atoms): 725 to 1,238 s each on 16 vCPUs (AMD EPYC, Intel Xeon).", "r²SCAN response to a field in VASP (again, by damped steps, as the Born charges had missed their sum rule), 3 runs (97 to 100 atoms): 1,096 to 2,250 s each on 16 vCPUs (AMD EPYC, Intel Xeon).", "r²SCAN+rVV10 force constants in VASP, 4 runs (97 to 100 atoms): 443 to 661 s each on 16 vCPUs (AMD EPYC, Intel Xeon).", "r²SCAN+rVV10 elastic constants in VASP, 5 runs (97 to 100 atoms): 650 to 1,153 s each on 16 vCPUs (AMD EPYC, Intel Xeon).", "HSE06 levels in VASP, 4 runs (97 to 100 atoms): 75 to 159 s each on 16 vCPUs (AMD EPYC, Intel Xeon).", "r²SCAN optical spectrum in VASP, 4 runs (97 to 100 atoms): 413 to 662 s each on 16 vCPUs (AMD EPYC, Intel Xeon).", "melt and quench on the learned potential PET-MAD-S 1.6 (with VASP's single points, to correct its pressure), 2 runs (97 atoms): 5,304 to 5,675 s each on 4 vCPUs (Intel Xeon).", "r²SCAN+rVV10 elastic constants in VASP, with no result: 656 s on 16 vCPUs (AMD EPYC)."]}